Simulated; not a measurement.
{"formula": "Mo2Ni6Ir", "space_group": "Fmmm", "property": "electric field gradients and quadrupole couplings", "method": {"name": "r²SCAN", "program": "our DFT code", "known_error": "These runs use's own PAW data, which differ from the ground state's."}, "notes": ["The gradients are for atoms at rest. Vzz is the tensor's principal value of largest size. A coupling is the size of eQVzz/h, for the isotope's tabulated quadrupole moment Q (Stone, IAEA, INDC(NDS)-0833, 2021). A site's number counts its element's sites in the structure's order.", "Spin–orbit coupling is left out, which can move the gradients at and beside Ir. In our tests it moved some heavy elements' by next to nothing, and Bi's in Bi₂Se₃ by over half."], "caution": "Some of these results are doubtful; see the notes after them.", "values": {"sites": {"Mo": {"Vzz_1e21_V_per_m2": 3.03, "asymmetry": 0.15, "isotope": "95Mo", "quadrupole_coupling_size_MHz": 1.61, "highest_NQR_line_MHz": 0.481}, "Ni1": {"Vzz_1e21_V_per_m2": -0.42, "asymmetry": 0.03, "isotope": "61Ni", "quadrupole_coupling_size_MHz": 1.66, "highest_NQR_line_MHz": 0.828}, "Ni2": {"Vzz_1e21_V_per_m2": 0.87, "asymmetry": 0.18, "isotope": "61Ni", "quadrupole_coupling_size_MHz": 3.4, "highest_NQR_line_MHz": 1.71}, "Ir": {"Vzz_1e21_V_per_m2": -1.72, "asymmetry": 0.25, "Vzz_axis": "along b", "isotope": "191Ir", "quadrupole_coupling_size_MHz": 33.9, "highest_NQR_line_MHz": 17.1}}}, "structure": {"cell": {"a": 3.695, "b": 10.502, "c": 11.137}, "sites": [["Mo", "8i", 0, 0, 0.3363], ["Ni", "8h", 0, 0.3269, 0], ["Ni", "16m", 0, 0.1699, 0.1684], ["Ir", "4a", 0, 0, 0]], "relaxed_in": "r²SCAN", "starting_structure": "a calculated one from the Alexandria database"}, "ground_state": {"method": "r²SCAN", "program": "our DFT code", "energy_above_hull_meV_per_atom": 109, "magnetic_order": "none"}, "notes_on_the_results": {"notes": ["At Ir, a coarser mesh of k-points changes the gradient by 6%.", "By Löwdin's projections in our DFT code, Ir's d orbitals hold 7.94 electrons, and dxy + dx²−y² − (dxz + dyz)/2 − dz² is −0.07, with z along the axis of Vzz. These counts move charge from anions to cations, so they compare only between sites with like neighbours, and to about 0.03 electron. A positive imbalance makes Vzz more positive, but uneven p orbitals, which aren't counted, often outweigh it.", "The gradient at Ir is less sure than the known error says.", "The gradient at Ni1 and Ni2 is less sure than the known error says. In our repeats of gradients over 0.3 × 10²¹ V/m² that passed our other checks, our DFT code's and VASP's sizes differed by over a quarter at 17 of 48 sites of Ni, against 4% of the sites of most other elements.", "At Mo, Ni1 and Ni2, a coarser mesh of k-points may change the gradient by up to a quarter, or by 0.04 × 10²¹ V/m² where it is small."]}, "run_times": {"this_property": ["Our DFT code, r²SCAN single point with electric field gradients (9 atoms, 3,993 k-points): 33 s on 16 vCPUs (Intel Xeon).", "Our DFT code, r²SCAN single point with electric field gradients on a coarser k-mesh as a check (9 atoms, 2,187 k-points): 86 s on 4 vCPUs (Intel Xeon).", "Our DFT code, r²SCAN single point (9 atoms, 900 k-points): 82 s on 4 vCPUs (Intel Xeon).", "Together these used 20 vCPU-minutes."]}}